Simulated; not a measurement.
{"material": "amorphous Nb₇₃Ge₂₇ oxide", "nominal_atomic_percent": {"Ge": 8.02, "Nb": 21.69, "O": 70.28}, "how_its_cells_were_made": "The learned potential PET-MAD-S 1.6 cooled 6 melts of about 101 atoms (starting temperature 3200 to 3800 K) at 69 to 83 K/ps, with its pressure corrected to DFT's, to 45% of their starting temperature, and then to 300 K in a few ps. VASP, in r²SCAN+rVV10 without spin, then relaxed each glass's atoms and volume at 0 K. Springs kept the hot anions from pairing. So fast a quench leaves more disorder than a real glass has, and the composition may really crystallise or unmix.", "cell": "Number 2 of 6. One cell's values scatter about the glass's.", "atoms_in_the_cell": {"Ge": 8, "Nb": 22, "O": 71}, "structure": {"method": "A learned potential's quench, last relaxed in r²SCAN+rVV10 by our DFT code.", "cubic_cell_side_angstrom": 11.496, "positions_angstrom": {"Ge": [[1.2, 11.47, 2.88], [1.11, 8.49, 3.17], [4.26, 10.41, 0.94], [8.7, 2.56, 3.02], [2.98, 6.72, 4.82], [0.28, 2.82, 2.88], [2.11, 9.74, 10.39], [4.88, 1.56, 2.46]], "Nb": [[6.73, 1.94, 8.49], [2.86, 3.63, 4.15], [0.4, 1.09, 11.1], [10.93, 9.04, 9.2], [2.19, 3.81, 0.3], [9.72, 10.01, 4.08], [9.88, 8.04, 1.13], [10.34, 7.63, 6.03], [8.16, 1.43, 11.42], [6.7, 0.32, 4.94], [8.75, 10.71, 7.52], [6.83, 9.42, 11.44], [5.09, 10.78, 8.96], [7.68, 6.77, 3.82], [0.8, 4.76, 6.59], [5.77, 3.62, 11.1], [10.03, 2.49, 8.18], [10.95, 5.48, 9.99], [8.08, 5.29, 1.0], [5.46, 8.98, 5.75], [7.45, 7.62, 8.36], [7.12, 3.71, 5.84]], "O": [[3.75, 0.37, 1.78], [2.23, 3.56, 5.93], [6.29, 8.94, 9.66], [1.51, 1.6, 3.48], [0.73, 5.1, 8.37], [9.08, 6.7, 2.34], [6.39, 1.65, 10.65], [1.2, 8.4, 9.78], [5.41, 2.77, 1.35], [5.57, 9.36, 1.45], [9.34, 9.43, 2.24], [8.43, 11.35, 4.18], [7.81, 5.34, 5.03], [10.22, 8.94, 11.01], [10.3, 2.26, 3.61], [8.83, 7.2, 6.98], [8.5, 1.87, 9.45], [0.35, 2.9, 1.14], [6.5, 1.54, 6.41], [8.22, 1.45, 1.8], [5.47, 4.05, 6.11], [5.16, 10.69, 4.91], [10.94, 5.88, 5.75], [1.97, 2.17, 10.86], [4.89, 9.85, 7.39], [6.37, 5.34, 0.04], [2.08, 9.98, 3.16], [6.16, 0.6, 3.1], [7.9, 3.48, 0.1], [2.75, 3.74, 2.06], [5.18, 10.84, 10.98], [11.45, 8.6, 4.48], [1.99, 6.25, 6.14], [11.35, 8.34, 7.4], [10.92, 3.34, 6.76], [10.08, 1.27, 11.4], [7.12, 11.36, 8.57], [0.94, 4.13, 3.83], [10.5, 10.7, 8.48], [9.76, 9.87, 6.03], [7.48, 6.17, 9.26], [7.86, 7.97, 0.39], [9.25, 0.99, 7.13], [6.14, 7.64, 7.0], [7.96, 3.32, 7.49], [2.19, 7.15, 3.33], [0.19, 8.11, 1.72], [9.93, 4.13, 9.34], [4.93, 1.08, 8.52], [9.73, 5.94, 0.09], [7.87, 10.95, 11.43], [8.76, 9.11, 8.7], [11.13, 11.11, 3.61], [7.24, 10.29, 6.17], [6.41, 8.04, 4.3], [6.8, 5.94, 2.4], [7.55, 2.46, 4.33], [10.41, 7.03, 9.28], [5.94, 3.53, 9.18], [1.02, 5.15, 11.14], [0.88, 0.17, 1.2], [3.78, 5.25, 4.26], [4.18, 2.31, 3.89], [3.86, 8.12, 5.32], [11.35, 1.77, 9.18], [9.04, 8.08, 4.47], [8.79, 4.18, 2.39], [3.88, 4.09, 11.02], [2.83, 9.51, 0.46], [0.74, 10.88, 10.29], [3.25, 10.37, 9.28]]}}, "density": {"method": "The volume that VASP's r²SCAN+rVV10 gave after the learned potential's quench.", "known_error": "It was 4% from the measured density (root mean square) in 45 oxide glasses and dense films.", "g_per_cm3": 4.11}, "thermal_conductivity": {"method": "Calculated by the harmonic theory of Allen and Feldman, in r²SCAN+rVV10 without spin, by our plane-wave PAW DFT code. That relaxed the cell's atoms again at its volume, to 0.003 eV/Å, and found its force constants by perturbation theory, at 500 eV and Γ. They were interpolated to 4×4×4 wavevectors, with the long-ranged forces of the Born charges. A mode's diffusivity sums its couplings to the others by the heat flux, and we gave that sum's delta function a Gaussian's standard deviation of 1.1 meV, which is four spacings of the lower half of the modes. The modes have Bose–Einstein statistics, and the structure is frozen at every temperature. Anharmonicity, the long free paths of sound waves, any electrons' heat and a film's interfaces are left out.", "known_error": "It usually reads low, and it failed its check on films. For about 55 bulk oxide glasses at room temperature, it gave a median 0.8 of the measured value, and 0.65 to 1.1 for eight in ten. About a quarter of those were measured as diffusivities, which we multiplied by our own heat capacities. For 19 oxide and nitride films the median was 0.8 too, but that range was 0.5 to 1.6, and it predicted the changes between one laboratory's films no better than assuming none. In–Zn and In–Ga–Zn oxides read 0.45 to 0.75, and no oxide of Hf or Zr could be checked. Other temperatures are nearly unchecked, and the cold values can be much lower still, as Si₃N₄'s was at 100 K.", "cautions": ["Some of these results are doubtful; see the notes after them."], "at_300_k_w_per_m_k": 0.652, "along_x_y_and_z_at_300_k_w_per_m_k": [0.631, 0.595, 0.729], "by_temperature_w_per_m_k": {"100 K": 0.337, "150 K": 0.458, "200 K": 0.543, "250 K": 0.605, "300 K": 0.652, "400 K": 0.713, "500 K": 0.75, "600 K": 0.773}, "notes_on_the_results": {"cautions": ["In this cell, some interpolated modes away from Γ are imaginary, and are left out."]}}, "dielectric_response": {"method": "Perturbation theory in r²SCAN+rVV10 by our DFT code, on a shifted 2×2×2 mesh, with the ions' part from the harmonic modes at Γ. One soft mode can dominate that part in a cell.", "known_error": "These weren't themselves checked against measurements. In 356 oxide cells both constants were a median 2% above those of a method in VASP, whose static constant erred by about 25% against measured oxides. That one was 1.6 to 1.8 times too high for five of nine films with much La or Zr, and only 0.4 to 0.6 of the four highest measured constants, those of Nb₂O₅, SrTa₂O₆, LaLuO₃ and a bismuth borate.", "electronic_dielectric_constant": 4.0, "static_dielectric_constant": 18.9, "mean_born_charges_e": {"Ge": 3.83, "Nb": 6.05, "O": -2.31}}, "run_times": ["r²SCAN+rVV10 relaxation, perturbation theory with a field and Allen–Feldman sums in our DFT code (101 atoms): 709 s on 16 vCPUs (AMD EPYC)."]}